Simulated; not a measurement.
{"formula": "La4Mg7Ge6", "space_group": "C2/m", "property": "optical response and colour of a metal", "method": {"name": "r²SCAN", "program": "dft", "known_error": "In our tests on 21 metals, its reflectance near 633 nm missed the measured one by 4 percentage points in the median, but by 19 to 28 in copper, TiN and AuAl₂, and in an earlier test by 38 in VN."}, "notes": ["The spectrum is that of independent particles, without local fields or spin–orbit coupling. The free electrons' damping isn't calculated, but taken as 0.1 eV. The transitions between bands are smeared by 0.1 eV, and their lifetimes, which would smooth peaks and dips, are left out.", "A reflectance is a flat surface's at normal incidence, and the colour is that of its mirror reflection in daylight. They and ε are means over polarisations. The film is free-standing and has that mean ε, and the sunlight is AM1.5G. The sphere is far smaller than the wavelength, and a value for a range is a mean over photon energy.", "These are the figures of the magnetic order that is given, and can change much with that order. The plasma energy and colour can be far off if the moments are false. r²SCAN misplaces the f levels of La, so the transitions from or to them are unreliable.", "The lowest plasmon is taken as the first energy at which ε₁ rises through zero with an ε₂ under 2, or under 5 if that zero is sharp. The strongest peak of energy loss can lie far higher. Over 8 eV ε₁ often grazes zero, so the plasmon can be many eV wide, and another zero could have counted. Its energy hasn't been tested against measurement."], "caution": "The crystal's structure or ground state is in some doubt; see the notes after the results.", "structure": {"cell": {"a": 16.903, "b": 4.467, "c": 12.682, "beta": 122.14}, "sites": [["La", "4i", 0.1304, 0, 0.3408], ["La", "4i", 0.2334, 0, 0.1101], ["Mg", "2a", 0, 0, 0], ["Mg", "4i", 0.1877, 0, 0.6559], ["Mg", "4i", 0.4412, 0, 0.1063], ["Mg", "4i", 0.4615, 0, 0.3627], ["Ge", "4i", 0.1043, 0, 0.8074], ["Ge", "4i", 0.352, 0, 0.4713], ["Ge", "4i", 0.3798, 0, 0.8504]], "relaxed_in": "r²SCAN", "starting_structure": "a measured one from the Crystallography Open Database"}, "values": {"unscreened_plasma_energy_of_free_electrons_eV": 1.78, "least_unscreened_plasma_energy_over_polarisations_eV": 1.32, "polarisation_of_plasmon_and_onset": "in the direction in which the crystal conducts best", "lowest_plasmon_eV": 13.33, "interband_onset_eV": null, "reflectance_percent": {"450 nm": 50, "550 nm": 49, "633 nm": 50, "650 nm": 50}, "permittivity_at_633_nm": {"ε1": 8.8, "ε2": 21}, "interband_ε2": {"0.5 eV": 20, "0.75 eV": 17, "1 eV": 19, "1.25 eV": 17, "1.5 eV": 19, "2 eV": 21, "3 eV": 18, "5 eV": 7.6}, "colour_CIELAB": {"L*": 76, "a*": 1, "b*": -1, "C*": 1}, "sunlight_absorbed_by_an_opaque_piece_percent": 51, "daylight_through_a_10_nm_film_percent": 22, "width_of_hyperbolic_range_eV": 0.0, "absorption_of_a_small_sphere_in_water_um2_per_um3": {"400 to 700 nm": 12, "700 to 1350 nm": 4.0}, "mean_interband_ε2_from_800_to_2500_nm": 18}, "ground_state": {"method": "r²SCAN", "program": "dft", "energy_above_hull_meV_per_atom": 0, "magnetic_order": "ferromagnetic", "kind_of_order_is_decided_in_this_method": false}, "notes_on_the_results": {"notes": ["The free electrons' plasma energy is 1.78 eV (2.2 along b, 1.7 at 14° from c and 1.3 at 46° from a). The plasmon is given for light polarised in the direction in which the crystal conducts best. That polarisation's ε₁ first rises through zero at 0.44 eV, but with an ε₂ of 27 that is too damped to count as a plasmon. The lowest zero that is sharp, or has little loss, is the plasmon at 13.33 eV.", "Up to 8 eV, the mean ε₂ of the transitions between bands has a local peak of 21 at 1.9 eV. For light polarised in the direction in which the crystal conducts best, the ε₂ of the transitions between bands is already over 1 at 0.3 eV, the lowest energy that is looked at, so no onset is given. A clear window, in which it stays under 1 just above the plasmon, is looked for only where the plasmon lies under 5 eV.", "At 633 nm, depending on the polarisation, the reflectance runs from 49 to 52%, a contrast of 3 points.", "The absorption of a small sphere of it in water has no strong, clear peak between 0.5 and 5 eV, but rises to 69 μm² per μm³ by 5 eV. The sphere's plasmon needs ε₁ near −3.5 and a small ε₂.", "From 2.88 eV to 3.30 eV, ε₁ is negative for one polarisation and positive for another, and that is the widest of several such stretches. But to count as hyperbolic it has to be larger in size than ε₂ in both, and no such range is 0.05 eV wide. Within that stretch it comes nearest at 3.13 eV, where ε is −2.0 + 17i at 27° from c and 2.0 + 17i at 59° from a.", "The remaining notes are on the crystal's structure and ground state.", "The magnetic order is undecided, since a rougher run with opposed spins, which are slight within the atomic spheres, ended near or below parallel spins and wasn't followed up. DFT often gives a metal weak moments that the real one lacks, so this one's may not be real."]}, "run_times": {"this_property": ["r²SCAN single point with independent-particle optics (17 atoms, 240 k-points, 161 empty bands, spin-polarised): 85 min on 16 vCPUs (AMD EPYC)."]}}